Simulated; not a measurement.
{"formula": "Ag3Zn6Ga2", "space_group": "C2/m", "property": "Bader charges", "method": {"name": "r²SCAN, with Bader's analysis of the density", "program": "our DFT code", "known_error": "In our tests on over 100 crystals, our DFT code's and VASP's mean charges of an element differed by 0.01 e in the median, and by about 0.3 e at most, in perchlorates, where our DFT code's match a calculation with all the electrons."}, "notes": ["Sites are numbered by element in the order of the structure's list, and are given only where an element's atoms differ by 0.05 e or more.", "A Bader charge is not an oxidation state: in a salt it's usually smaller, and in an alloy it also counts how the atoms share the space.", "Our own script averages the atoms' charges, and gives any maximum of the density on a bond between two like atoms of a non-metal or metalloid to those atoms.", "Electrons between the atoms, as in an electride, count as an atom's unless the density has a maximum there."], "values": {"mean_charges_e": {"Ag": -0.17, "Zn": 0.08, "Ga": 0.0}, "charges_of_unlike_sites_e": {"Zn1": 0.07, "Zn2": -0.01, "Zn3": 0.19}, "mean_basin_volumes_Å3": {"Ag": 17.2, "Zn": 15.1, "Ga": 18.8}}, "structure": {"cell": {"a": 12.261, "b": 2.808, "c": 10.65, "beta": 101.29}, "sites": [["Ag", "2a", 0, 0, 0], ["Ag", "4i", 0.3255, 0, 0.0945], ["Zn", "4i", 0.013, 0, 0.7423], ["Zn", "4i", 0.3307, 0, 0.3424], ["Zn", "4i", 0.3427, 0, 0.8213], ["Ga", "4i", 0.1445, 0, 0.4468]], "relaxed_in": "r²SCAN", "starting_structure": "a calculated one from the Alexandria database"}, "ground_state": {"method": "r²SCAN", "program": "our DFT code", "energy_above_hull_meV_per_atom": 97, "magnetic_order": "none"}, "run_times": {"this_property": ["Our DFT code, r²SCAN single point with Bader charges (11 atoms, 540 k-points): 23 s on 16 vCPUs (AMD EPYC)."]}}